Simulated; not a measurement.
{"film": "amorphous As₂Se₃", "gas": "NH₃", "bond": "As–As", "reaction": "As–As + NH₃ → As–NH₂ + H–As", "method": "Plane-wave PAW DFT in VASP 6.6.1, at Γ, in fixed periodic cells with one molecule and no spin. The learned potential PET-MAD, with D3(BJ), proposed paths from each bond's roomiest sides, chose the bonds that DFT repeats, and chose the optimiser's steps. r²SCAN+rVV10 converged every minimum and saddle on its own forces at 400 eV, and relaxed down both sides of each saddle. Vibrations, and the energies that an outcome or a doubt quotes, are also at those settings. The other energies are single points at those structures, at 600 eV and with harder PAW datasets for most non-metals, in r²SCAN+rVV10, r²SCAN, rev-vdW-DF2 and PBE0-D3(BJ), of which the last three may prefer other structures. The top and the products were also tried as a triplet and with opposed spins, in r²SCAN+rVV10.", "cells": "The film is modelled by 6 periodic cells, with no surface, which were chosen from 10 for a low energy and a wide gap. First a learned NEP potential quenched them from the melt at a median of about 0.5 K/ps under 0.3 GPa, and the learned PET-MAD-S 1.6 annealed those. r²SCAN, in an earlier build of our DFT code, then aged each by keeping whichever of over 100 local disturbances lowered it, and r²SCAN+rVV10 relaxed it to zero stress. This record uses 5 of them, with their atoms relaxed again in VASP.", "atoms_in_a_cell": {"As": 42, "Se": 63}, "check_against_measurements": "These reactions missed our check against the literature, which is thin, and covers only H₂O and H₂ at Si–O, Ge–O, Si–Si and Si–N. With zero-point energies, r²SCAN+rVV10's lowest energies of reaction were 0.5 to 1.6 eV under four measured enthalpies, in silica, a sodium silicate and amorphous silicon, with one sign right. That mean error of 1.1 eV, or 530% of their size, misses both our first mark of 35% and the looser 0.3 eV that replaced it. Looking afterwards, we found each measured value between our lowest and typical ones, so these quickly made cells' most strained bonds are probably weaker than those that such measurements see. Only two of three measured orders were right, as H₂ came out harder to free from silicon than from its nitride. Two barriers met their mark of 25% on average, which says little: H₂'s release from silicon was 36% too high, and SiO₂'s typical barrier for H₂O matched a value that a model only extrapolates from the growth of cracks.", "known_errors": "In 14 such reactions of small molecules, all four functionals put the top too low against CCSD(T), by 0.16 to 0.23 eV on average (12 to 18%). So their agreement doesn't bound the error, and a rate may be 10³ to 10⁴ times too high at 25 °C, though tunnelling would raise the true one. Their energies of reaction were 0.03 to 0.05 eV off (4 to 8%). At 26 bonds in films, none of them a sulphide or selenide, our second DFT code agreed in r²SCAN+rVV10 to about 0.01 eV (1 to 2%). So did a 2×2×2 mesh, but for In₂O₃ and silicon's Si–Si, where it was 0.05 to 0.08 eV higher (3 to 13%). The search can miss the molecule's lowest pose near a bond, which leaves a barrier too low. The rest is by the learned potential. In a cell twice as wide, tops moved by 0.05 eV on average (3%) and products by 0.08 eV (13%), mostly down. The choice of random bonds leaves a typical value unsure by about 0.2 eV (11% of a top, and 27% of an energy of reaction), and a lowest value depends on these cells' few most strained bonds. In eight cases of silicon's compounds with no metal, a search with twice the effort moved no lowest or median top or energy of reaction by over 0.07 eV (7% of their mean size).", "definitions": "The molecule H–Y splits across one of the film's bonds M–X, to give M–Y and X–H. Here M is As, X is As, and Y is the molecule's N. Energies over the free gas include the strain of making room in a cell of fixed volume, which a surface would spare, and which can outweigh the bonds' own energies in a dense film or for a large molecule. The molecule reacts alone, inside the film. A second molecule, a surface, a charge or a radical can lower the barrier greatly. Other reactions, as where H goes to an atom that isn't bonded to M, weren't searched, and may be easier or end lower. These products too may lie lower once they have moved further apart. The top is the path's highest saddle, and the barrier counts from the lowest minimum found before it, which is usually the intact molecule near the bond or bound to M. Its way through the film to that minimum isn't included, and may be the slower step. The potential also proposed other forms of the molecule and of the products near the path's two ends, and the ways between those and the path weren't followed. The energy of reaction is that of the products' lowest form found. Where the film relaxed lower once the gas was taken away, energies count from that. Rates are for one bond, by harmonic transition-state theory, with no tunnelling or back reaction. Only the molecule, M, X and X's own H vibrate, none more softly than 60 cm⁻¹. A prefactor goes with the barrier as given, and so holds the zero-point term. The rate at 1 bar is the rate once there times the chance that a molecule is there, in equilibrium with an ideal gas, and free energies have each gas at 1 bar. The film needn't last at these temperatures.", "search": "The cells have 36 such bonds, counting each from both ends. The potential searched 32 at random, and 4 more whose tops or products were their cell's lowest in a quicker look at the rest. At the random ones it found a saddle at 14, other bonds reacting too or instead at 11, products that didn't last at 5 and no path at 2. Those counts aren't DFT's.", "summary_eV": {"the lowest top over the free gas": {"r²SCAN+rVV10": 1.14, "r²SCAN": 1.4, "rev-vdW-DF2": 1.04, "PBE0-D3(BJ)": 1.16, "note": "With the gas taken from the path's start, the film relaxes to a form 0.56 eV over its first, so energies over the bare film may be too high by as much, and the barrier off by as much."}, "the barrier at the bond with the lowest top": {"r²SCAN+rVV10": 0.88, "r²SCAN": 0.87, "rev-vdW-DF2": 0.85, "PBE0-D3(BJ)": 0.92, "note": "With the gas taken from the path's start, the film relaxes to a form 0.56 eV over its first, so energies over the bare film may be too high by as much, and the barrier off by as much."}, "the lowest energy of reaction": {"r²SCAN+rVV10": 0.49, "r²SCAN": 0.74, "rev-vdW-DF2": 0.52, "PBE0-D3(BJ)": 0.43}, "a typical top over the free gas": {"r²SCAN+rVV10": 2.03, "r²SCAN": 2.29, "rev-vdW-DF2": 1.92, "PBE0-D3(BJ)": 1.99, "note": "It's over 3 bonds. The potential found a path of this reaction's own at only 14 of 32 random bonds. M and X stay bonded at 1 of them. A doubt at one of them: With the gas taken from the path's start, the film relaxes to a form 0.24 eV over its first, so energies over the bare film may be too high by as much, and the barrier off by as much."}, "a typical barrier": {"r²SCAN+rVV10": 2.26, "r²SCAN": 2.26, "rev-vdW-DF2": 2.13, "PBE0-D3(BJ)": 2.32, "note": "It's over 3 bonds. The potential found a path of this reaction's own at only 14 of 32 random bonds. M and X stay bonded at 1 of them. A doubt at one of them: With the gas taken from the path's start, the film relaxes to a form 0.24 eV over its first, so energies over the bare film may be too high by as much, and the barrier off by as much."}, "a typical energy of reaction": {"r²SCAN+rVV10": 0.85, "r²SCAN": 1.1, "rev-vdW-DF2": 0.87, "PBE0-D3(BJ)": 0.74, "note": "It's over 3 bonds. The potential found a path of this reaction's own at only 14 of 32 random bonds. M and X stay bonded at 1 of them. A doubt at one of them: With the gas taken from the path's start, the film relaxes to a form 0.24 eV over its first, so energies over the bare film may be too high by as much, and the barrier off by as much."}}, "methods_agree_on": {"the sign of the lowest energy of reaction": true, "the sign of a typical energy of reaction": true, "the order of the bonds' tops": false, "the order of their energies of reaction": false}, "bonds": [{"cell": 1, "atoms_M_and_X": [18, 12], "chosen_for": "being typical", "outcome": "The path has 2 saddles. The barrier counts from another minimum of the molecule's, which lies 0.15 eV under the path's start.", "over_the_free_gas_and_the_bare_film_eV": {"before the top": {"r²SCAN+rVV10": -0.56, "r²SCAN": -0.31, "rev-vdW-DF2": -0.54, "PBE0-D3(BJ)": -0.58}, "top": {"r²SCAN+rVV10": 1.96, "r²SCAN": 2.22, "rev-vdW-DF2": 1.88, "PBE0-D3(BJ)": 1.98}, "products": {"r²SCAN+rVV10": 0.71, "r²SCAN": 0.96, "rev-vdW-DF2": 0.71, "PBE0-D3(BJ)": 0.66}}, "barrier_eV": {"r²SCAN+rVV10": 2.52, "r²SCAN": 2.53, "rev-vdW-DF2": 2.42, "PBE0-D3(BJ)": 2.56}, "r²SCAN+rVV10": {"zero-point_energies_to_add_eV": {"before the top": 0.07, "top": -0.08, "products": -0.03}, "top's_imaginary_wavenumber_with_the_rest_of_the_film_held_per_cm": 877, "each_step's_start,_saddle_and_end_over_the_path's_start,_at_the_search's_settings,_eV": [[0.0, 2.36, 1.9], [1.9, 1.97, 1.11]], "bare_film": {"M's_neighbours_Å": "Se 2.38, As 2.53, As 2.55", "X's_neighbours_Å": "Se 2.39, Se 2.44, As 2.55", "angles_at_X_from_M_degrees": [90, 103], "distances_Å": {"M–X": 2.55}, "Bader_charges": {"M": 0.22, "X": 0.32}, "gap_at_Γ_eV": {"r²SCAN+rVV10": 1.53, "PBE0-D3(BJ)": 2.72}}, "before the top": {"distances_Å": {"M–X": 2.55, "M–Y": 4.31, "Y–H": 1.02, "X–H": 3.38}, "Bader_charges": {"M": 0.21, "X": 0.3, "Y": -1.21, "H": 0.42}, "Y's_neighbours_Å": "H 1.02, H 1.02, H 1.02", "gap_at_Γ_eV": {"r²SCAN+rVV10": 1.5, "PBE0-D3(BJ)": 2.68}}, "top": {"distances_Å": {"M–X": 2.48, "M–Y": 1.98, "Y–H": 1.76, "X–H": 1.61}, "Bader_charges": {"M": 0.57, "X": 0.44, "Y": -1.25, "H": 0.07}, "gap_at_Γ_eV": {"r²SCAN+rVV10": 1.4, "PBE0-D3(BJ)": 2.59}}, "products": {"distances_Å": {"M–X": 4.02, "M–Y": 1.86, "Y–H": 4.71, "X–H": 1.53}, "Bader_charges": {"M": 0.73, "X": 0.58, "Y": -1.28, "H": -0.23}, "Y's_neighbours_Å": "H 1.02, H 1.02, As 1.86", "gap_at_Γ_eV": {"r²SCAN+rVV10": 1.39, "PBE0-D3(BJ)": 2.56}}, "atoms_about_M_at_the_top_Å": "As(M) 0.00 0.00 0.00; N(Y) 0.47 1.14 -1.55; As(X) 2.48 0.00 -0.03; H -0.10 1.99 -1.55; As 0.30 -2.30 -1.07; H 0.37 0.67 -2.45; H(H) 2.18 1.12 -1.14; Se 0.41 -1.84 2.25; Se 2.73 -2.07 -1.20; Se 3.78 0.00 1.89", "rates": {"25 °C": {"log10_prefactor_per_s": 14.8, "log10_rate_once_there_per_s": -27.8, "log10_rate_at_1_bar_per_s": -27.8, "its_range_over_the_methods": [-30.9, -26.1], "free_energy_of_reaction_eV": 1.1}, "400 °C": {"log10_prefactor_per_s": 13.3, "log10_rate_once_there_per_s": -5.6, "log10_rate_at_1_bar_per_s": -8.9, "its_range_over_the_methods": [-10.8, -8.3], "free_energy_of_reaction_eV": 1.66}, "900 °C": {"log10_prefactor_per_s": 12.8, "log10_rate_once_there_per_s": 2.0, "log10_rate_at_1_bar_per_s": -2.6, "its_range_over_the_methods": [-3.8, -2.3], "free_energy_of_reaction_eV": 2.33}}}}, {"cell": 1, "atoms_M_and_X": [19, 15], "chosen_for": "being typical", "outcome": "The path has one saddle. The barrier counts from another minimum of the molecule's, which lies 0.57 eV under the path's start. The products' lowest form is 0.88 eV under the path's own end.", "over_the_free_gas_and_the_bare_film_eV": {"before the top": {"r²SCAN+rVV10": -0.16, "r²SCAN": 0.09, "rev-vdW-DF2": -0.15, "PBE0-D3(BJ)": -0.25}, "top": {"r²SCAN+rVV10": 2.43, "r²SCAN": 2.7, "rev-vdW-DF2": 2.22, "PBE0-D3(BJ)": 2.42}, "products": {"r²SCAN+rVV10": 0.7, "r²SCAN": 0.95, "rev-vdW-DF2": 0.71, "PBE0-D3(BJ)": 0.6}}, "barrier_eV": {"r²SCAN+rVV10": 2.59, "r²SCAN": 2.61, "rev-vdW-DF2": 2.37, "PBE0-D3(BJ)": 2.67}, "r²SCAN+rVV10": {"zero-point_energies_to_add_eV": {"before the top": 0.07, "top": -0.07, "products": -0.03}, "top's_imaginary_wavenumber_with_the_rest_of_the_film_held_per_cm": 995, "bare_film": {"M's_neighbours_Å": "Se 2.37, Se 2.42, As 2.48", "X's_neighbours_Å": "Se 2.40, Se 2.45, As 2.48", "angles_at_X_from_M_degrees": [87, 88], "distances_Å": {"M–X": 2.48}, "Bader_charges": {"M": 0.36, "X": 0.33}, "gap_at_Γ_eV": {"r²SCAN+rVV10": 1.53, "PBE0-D3(BJ)": 2.72}}, "before the top": {"distances_Å": {"M–X": 2.45, "M–Y": 3.76, "Y–H": 1.02, "X–H": 5.9}, "Bader_charges": {"M": 0.35, "X": 0.34, "Y": -1.2, "H": 0.4}, "Y's_neighbours_Å": "H 1.02, H 1.02, H 1.02", "gap_at_Γ_eV": {"r²SCAN+rVV10": 1.49, "PBE0-D3(BJ)": 2.69}}, "top": {"distances_Å": {"M–X": 2.49, "M–Y": 1.92, "Y–H": 1.68, "X–H": 1.65}, "Bader_charges": {"M": 0.77, "X": 0.41, "Y": -1.24, "H": 0.12}, "gap_at_Γ_eV": {"r²SCAN+rVV10": 1.41, "PBE0-D3(BJ)": 2.56}}, "products": {"distances_Å": {"M–X": 4.33, "M–Y": 1.84, "Y–H": 4.62, "X–H": 1.53}, "Bader_charges": {"M": 0.9, "X": 0.54, "Y": -1.29, "H": -0.18}, "Y's_neighbours_Å": "H 1.02, H 1.02, As 1.84", "gap_at_Γ_eV": {"r²SCAN+rVV10": 1.5, "PBE0-D3(BJ)": 2.71}}, "atoms_about_M_at_the_top_Å": "As(M) 0.00 0.00 0.00; N(Y) 0.15 -1.49 -1.19; H 1.02 -2.01 -1.00; As(X) -1.81 -1.50 0.81; H 0.12 -1.21 -2.17; Se 1.69 -1.19 1.51; H(H) -1.20 -2.24 -0.54; Se -2.26 0.40 -1.66; Se -1.12 -2.53 2.87; Se -3.83 -0.56 1.53", "rates": {"25 °C": {"log10_prefactor_per_s": 14.6, "log10_rate_once_there_per_s": -29.3, "log10_rate_at_1_bar_per_s": -34.7, "its_range_over_the_methods": [-39.2, -31.1], "free_energy_of_reaction_eV": 1.11}, "400 °C": {"log10_prefactor_per_s": 13.2, "log10_rate_once_there_per_s": -6.3, "log10_rate_at_1_bar_per_s": -12.6, "its_range_over_the_methods": [-14.6, -11.0], "free_energy_of_reaction_eV": 1.69}, "900 °C": {"log10_prefactor_per_s": 12.7, "log10_rate_once_there_per_s": 1.6, "log10_rate_at_1_bar_per_s": -4.8, "its_range_over_the_methods": [-6.0, -3.9], "free_energy_of_reaction_eV": 2.39}}}}, {"cell": 2, "atoms_M_and_X": [16, 23], "chosen_for": "low products", "outcome": "The path has one saddle. The products' lowest form is 0.11 eV under the path's own end.", "over_the_free_gas_and_the_bare_film_eV": {"before the top": {"r²SCAN+rVV10": -0.17, "r²SCAN": 0.08, "rev-vdW-DF2": -0.08, "PBE0-D3(BJ)": -0.25}, "top": {"r²SCAN+rVV10": 2.8, "r²SCAN": 3.05, "rev-vdW-DF2": 2.68, "PBE0-D3(BJ)": 2.8}, "products": {"r²SCAN+rVV10": 0.57, "r²SCAN": 0.83, "rev-vdW-DF2": 0.43, "PBE0-D3(BJ)": 0.68}}, "barrier_eV": {"r²SCAN+rVV10": 2.97, "r²SCAN": 2.96, "rev-vdW-DF2": 2.77, "PBE0-D3(BJ)": 3.05}, "r²SCAN+rVV10": {"zero-point_energies_to_add_eV": {"before the top": 0.08, "top": -0.08, "products": -0.03}, "top's_imaginary_wavenumber_with_the_rest_of_the_film_held_per_cm": 1022, "bare_film": {"M's_neighbours_Å": "Se 2.39, Se 2.40, As 2.57", "X's_neighbours_Å": "Se 2.37, Se 2.47, As 2.57", "angles_at_X_from_M_degrees": [97, 98], "distances_Å": {"M–X": 2.57}, "Bader_charges": {"M": 0.33, "X": 0.36}, "gap_at_Γ_eV": {"r²SCAN+rVV10": 1.42, "PBE0-D3(BJ)": 2.62}}, "before the top": {"distances_Å": {"M–X": 2.52, "M–Y": 3.29, "Y–H": 1.02, "X–H": 5.64}, "Bader_charges": {"M": 0.31, "X": 0.37, "Y": -1.21, "H": 0.42}, "Y's_neighbours_Å": "H 1.02, H 1.02, H 1.02", "gap_at_Γ_eV": {"r²SCAN+rVV10": 1.42, "PBE0-D3(BJ)": 2.62}}, "top": {"distances_Å": {"M–X": 2.52, "M–Y": 2.03, "Y–H": 1.67, "X–H": 1.62}, "Bader_charges": {"M": 0.72, "X": 0.41, "Y": -1.26, "H": 0.1}, "gap_at_Γ_eV": {"r²SCAN+rVV10": 1.26, "PBE0-D3(BJ)": 2.43}}, "products": {"distances_Å": {"M–X": 4.92, "M–Y": 1.89, "Y–H": 3.18, "X–H": 1.54}, "Bader_charges": {"M": 0.87, "X": 0.62, "Y": -1.29, "H": -0.19}, "Y's_neighbours_Å": "H 1.02, H 1.03, As 1.89", "gap_at_Γ_eV": {"r²SCAN+rVV10": 1.35, "PBE0-D3(BJ)": 2.52}}, "atoms_about_M_at_the_top_Å": "As(M) 0.00 0.00 0.00; N(Y) -1.89 0.51 -0.51; Se -0.07 -1.88 -1.49; As(X) 0.28 1.49 -2.01; H -2.42 -0.32 -0.81; H -2.40 0.90 0.29; H(H) -1.33 1.41 -1.80; Se 2.81 -0.18 -0.12; Se 1.59 0.48 -3.64; Se 1.27 3.62 -1.83; Se -2.97 0.23 -3.37; As -3.78 2.31 -2.34", "rates": {"25 °C": {"log10_prefactor_per_s": 14.8, "log10_rate_once_there_per_s": -35.4, "log10_rate_at_1_bar_per_s": -40.9, "its_range_over_the_methods": [-45.1, -38.9], "free_energy_of_reaction_eV": 0.96}, "400 °C": {"log10_prefactor_per_s": 13.2, "log10_rate_once_there_per_s": -9.0, "log10_rate_at_1_bar_per_s": -15.4, "its_range_over_the_methods": [-17.3, -14.5], "free_energy_of_reaction_eV": 1.52}, "900 °C": {"log10_prefactor_per_s": 12.8, "log10_rate_once_there_per_s": 0.0, "log10_rate_at_1_bar_per_s": -6.5, "its_range_over_the_methods": [-7.5, -6.0], "free_energy_of_reaction_eV": 2.21}}}}, {"cell": 2, "atoms_M_and_X": [42, 24], "chosen_for": "a low top", "outcome": "The path has one saddle.", "over_the_free_gas_and_the_bare_film_eV": {"before the top": {"r²SCAN+rVV10": 0.26, "r²SCAN": 0.53, "rev-vdW-DF2": 0.19, "PBE0-D3(BJ)": 0.24}, "top": {"r²SCAN+rVV10": 1.14, "r²SCAN": 1.4, "rev-vdW-DF2": 1.04, "PBE0-D3(BJ)": 1.16}, "products": {"r²SCAN+rVV10": 0.71, "r²SCAN": 0.97, "rev-vdW-DF2": 0.63, "PBE0-D3(BJ)": 0.68}}, "barrier_eV": {"r²SCAN+rVV10": 0.88, "r²SCAN": 0.87, "rev-vdW-DF2": 0.85, "PBE0-D3(BJ)": 0.92}, "r²SCAN+rVV10": {"zero-point_energies_to_add_eV": {"before the top": 0.11, "top": -0.07, "products": -0.01}, "top's_imaginary_wavenumber_with_the_rest_of_the_film_held_per_cm": 895, "bare_film": {"M's_neighbours_Å": "Se 2.40, Se 2.41, As 2.52", "X's_neighbours_Å": "Se 2.40, Se 2.46, As 2.52", "angles_at_X_from_M_degrees": [86, 96], "distances_Å": {"M–X": 2.52}, "Bader_charges": {"M": 0.39, "X": 0.36}, "gap_at_Γ_eV": {"r²SCAN+rVV10": 1.42, "PBE0-D3(BJ)": 2.62}}, "before the top": {"distances_Å": {"M–X": 2.6, "M–Y": 2.06, "Y–H": 1.03, "X–H": 3.36}, "Bader_charges": {"M": 0.68, "X": 0.32, "Y": -1.27, "H": 0.48}, "Y's_neighbours_Å": "H 1.03, H 1.03, H 1.04, As 2.06", "other_bonds_changed": {"made": {"As–Se": 1}}, "gap_at_Γ_eV": {"r²SCAN+rVV10": 1.18, "PBE0-D3(BJ)": 2.33}}, "top": {"distances_Å": {"M–X": 3.64, "M–Y": 1.93, "Y–H": 1.44, "X–H": 1.72}, "Bader_charges": {"M": 0.85, "X": 0.25, "Y": -1.24, "H": 0.17}, "other_bonds_changed": {"made": {"As–Se": 1, "As(M)–Se": 1}}, "gap_at_Γ_eV": {"r²SCAN+rVV10": 1.22, "PBE0-D3(BJ)": 2.44}}, "products": {"distances_Å": {"M–X": 3.16, "M–Y": 1.89, "Y–H": 4.61, "X–H": 1.53}, "Bader_charges": {"M": 0.88, "X": 0.61, "Y": -1.25, "H": -0.22}, "Y's_neighbours_Å": "H 1.02, H 1.03, As 1.89", "other_bonds_changed": {"made": {"As–Se": 1, "As(M)–Se": 1}}, "gap_at_Γ_eV": {"r²SCAN+rVV10": 1.34, "PBE0-D3(BJ)": 2.53}}, "atoms_about_M_at_the_top_Å": "As(M) 0.00 0.00 0.00; N(Y) 0.50 -0.04 -1.86; Se 0.09 2.39 0.29; H(H) 0.10 -1.42 -1.98; Se 2.26 -0.74 0.57; H -0.13 0.56 -2.40; H 1.47 0.23 -2.04; As(X) -0.65 -2.97 -2.01; Se -2.04 -1.93 -3.79; As 1.99 -1.73 -4.26; Se 1.21 -3.76 -3.26", "rates": {"25 °C": {"log10_prefactor_per_s": 15.6, "log10_rate_once_there_per_s": 0.7, "log10_rate_at_1_bar_per_s": -12.9, "its_range_over_the_methods": [-17.4, -11.2], "free_energy_of_reaction_eV": 1.14}, "400 °C": {"log10_prefactor_per_s": 14.0, "log10_rate_once_there_per_s": 7.4, "log10_rate_at_1_bar_per_s": -3.0, "its_range_over_the_methods": [-5.0, -2.3], "free_energy_of_reaction_eV": 1.73}, "900 °C": {"log10_prefactor_per_s": 13.6, "log10_rate_once_there_per_s": 9.8, "log10_rate_at_1_bar_per_s": 0.6, "its_range_over_the_methods": [-0.5, 1.0], "free_energy_of_reaction_eV": 2.46}}}, "doubts": ["Some of these results are doubtful; see the notes after them."], "notes_on_the_results": {"doubts": ["With the gas taken from the path's start, the film relaxes to a form 0.56 eV over its first, so energies over the bare film may be too high by as much, and the barrier off by as much."]}}, {"cell": 3, "atoms_M_and_X": [4, 37], "chosen_for": "being typical", "outcome": "The path has one saddle. M and X stay bonded in the products.", "over_the_free_gas_and_the_bare_film_eV": {"before the top": {"r²SCAN+rVV10": 0.03, "r²SCAN": 0.29, "rev-vdW-DF2": 0.08, "PBE0-D3(BJ)": -0.15}, "top": {"r²SCAN+rVV10": 1.69, "r²SCAN": 1.95, "rev-vdW-DF2": 1.67, "PBE0-D3(BJ)": 1.58}, "products": {"r²SCAN+rVV10": 1.13, "r²SCAN": 1.38, "rev-vdW-DF2": 1.2, "PBE0-D3(BJ)": 0.96}}, "barrier_eV": {"r²SCAN+rVV10": 1.66, "r²SCAN": 1.66, "rev-vdW-DF2": 1.59, "PBE0-D3(BJ)": 1.73}, "r²SCAN+rVV10": {"zero-point_energies_to_add_eV": {"before the top": 0.12, "top": -0.06, "products": -0.02}, "top's_imaginary_wavenumber_with_the_rest_of_the_film_held_per_cm": 1014, "bare_film": {"M's_neighbours_Å": "Se 2.38, Se 2.42, As 2.51", "X's_neighbours_Å": "Se 2.37, Se 2.47, As 2.51", "angles_at_X_from_M_degrees": [94, 101], "distances_Å": {"M–X": 2.51}, "Bader_charges": {"M": 0.32, "X": 0.37}, "gap_at_Γ_eV": {"r²SCAN+rVV10": 1.24, "PBE0-D3(BJ)": 2.4}}, "before the top": {"distances_Å": {"M–X": 2.54, "M–Y": 2.04, "Y–H": 1.03, "X–H": 3.51}, "Bader_charges": {"M": 0.6, "X": 0.33, "Y": -1.25, "H": 0.48}, "Y's_neighbours_Å": "H 1.03, H 1.03, H 1.03, As 2.04", "other_bonds_changed": {"made": {"As–Se": 1}}, "gap_at_Γ_eV": {"r²SCAN+rVV10": 1.32, "PBE0-D3(BJ)": 2.49}}, "top": {"distances_Å": {"M–X": 2.58, "M–Y": 1.91, "Y–H": 1.63, "X–H": 1.66}, "Bader_charges": {"M": 0.75, "X": 0.35, "Y": -1.26, "H": 0.12}, "other_bonds_changed": {"made": {"As–Se": 1}}, "gap_at_Γ_eV": {"r²SCAN+rVV10": 1.31, "PBE0-D3(BJ)": 2.48}}, "products": {"distances_Å": {"M–X": 2.62, "M–Y": 1.84, "Y–H": 3.0, "X–H": 1.52}, "Bader_charges": {"M": 0.89, "X": 0.54, "Y": -1.32, "H": -0.18}, "Y's_neighbours_Å": "H 1.02, H 1.02, As 1.84", "other_bonds_changed": {"made": {"As–Se": 1}}, "gap_at_Γ_eV": {"r²SCAN+rVV10": 1.3, "PBE0-D3(BJ)": 2.48}}, "atoms_about_M_at_the_top_Å": "As(M) 0.00 0.00 0.00; N(Y) -0.88 1.62 -0.47; H -1.24 1.61 -1.43; H -0.32 2.46 -0.31; Se 0.72 1.32 2.03; H(H) -2.02 1.42 0.68; As(X) -2.28 -0.12 1.20; Se -1.24 -1.03 -2.18; Se -4.19 -0.66 -0.23; Se -2.65 -1.36 3.12", "rates": {"25 °C": {"log10_prefactor_per_s": 15.3, "log10_rate_once_there_per_s": -12.7, "log10_rate_at_1_bar_per_s": -22.3, "its_range_over_the_methods": [-26.7, -20.5], "free_energy_of_reaction_eV": 1.54}, "400 °C": {"log10_prefactor_per_s": 13.7, "log10_rate_once_there_per_s": 1.3, "log10_rate_at_1_bar_per_s": -7.1, "its_range_over_the_methods": [-9.1, -6.3], "free_energy_of_reaction_eV": 2.11}, "900 °C": {"log10_prefactor_per_s": 13.3, "log10_rate_once_there_per_s": 6.2, "log10_rate_at_1_bar_per_s": -1.7, "its_range_over_the_methods": [-2.8, -1.3], "free_energy_of_reaction_eV": 2.8}}}, "doubts": ["Some of these results are doubtful; see the notes after them."], "notes_on_the_results": {"doubts": ["With the gas taken from the path's start, the film relaxes to a form 0.24 eV over its first, so energies over the bare film may be too high by as much, and the barrier off by as much."]}}, {"cell": 4, "atoms_M_and_X": [26, 18], "chosen_for": "a low top", "outcome": "The path has 3 saddles. The barrier counts from another minimum of the molecule's, which lies 0.12 eV under the path's start. With the rest of the film held, the reacting atoms have no unstable vibration at the top, so their softest stands in for it, and any rate is rougher. The products' lowest form is 0.20 eV under the path's own end.", "over_the_free_gas_and_the_bare_film_eV": {"before the top": {"r²SCAN+rVV10": 0.32, "r²SCAN": 0.59, "rev-vdW-DF2": 0.29, "PBE0-D3(BJ)": 0.32}, "top": {"r²SCAN+rVV10": 1.14, "r²SCAN": 1.42, "PBE0-D3(BJ)": 1.3}, "products": {"r²SCAN+rVV10": 0.49, "r²SCAN": 0.74, "rev-vdW-DF2": 0.52, "PBE0-D3(BJ)": 0.43}}, "barrier_eV": {"r²SCAN+rVV10": 0.82, "r²SCAN": 0.83, "PBE0-D3(BJ)": 0.98}, "r²SCAN+rVV10": {"zero-point_energies_to_add_eV": {"before the top": 0.1, "top": 0.09, "products": -0.01}, "each_step's_start,_saddle_and_end_over_the_path's_start,_at_the_search's_settings,_eV": [[0.0, 0.69, 0.6], [0.6, 0.62, 0.14], [0.14, 0.62, 0.22]], "bare_film": {"M's_neighbours_Å": "Se 2.40, Se 2.40, As 2.50", "X's_neighbours_Å": "Se 2.43, Se 2.45, As 2.50", "angles_at_X_from_M_degrees": [94, 96], "distances_Å": {"M–X": 2.5}, "Bader_charges": {"M": 0.38, "X": 0.32}, "gap_at_Γ_eV": {"r²SCAN+rVV10": 1.32, "PBE0-D3(BJ)": 2.53}}, "before the top": {"distances_Å": {"M–X": 2.5, "M–Y": 3.1, "Y–H": 1.02, "X–H": 2.67}, "Bader_charges": {"M": 0.36, "X": 0.28, "Y": -1.24, "H": 0.42}, "Y's_neighbours_Å": "H 1.02, H 1.02, H 1.02", "gap_at_Γ_eV": {"r²SCAN+rVV10": 1.35, "PBE0-D3(BJ)": 2.55}}, "top": {"distances_Å": {"M–X": 3.69, "M–Y": 3.16, "Y–H": 1.02, "X–H": 3.29}, "Bader_charges": {"M": 0.47, "X": 0.16, "Y": -1.27, "H": 0.43}, "other_bonds_changed": {"made": {"As(M)–Se": 1, "As–N(Y)": 1}}, "gap_at_Γ_eV": {"r²SCAN+rVV10": 0.98, "PBE0-D3(BJ)": 2.0}}, "products": {"distances_Å": {"M–X": 4.13, "M–Y": 1.9, "Y–H": 4.78, "X–H": 1.53}, "Bader_charges": {"M": 0.84, "X": 0.55, "Y": -1.25, "H": -0.2}, "Y's_neighbours_Å": "H 1.02, H 1.03, As 1.90", "gap_at_Γ_eV": {"r²SCAN+rVV10": 1.28, "PBE0-D3(BJ)": 2.49}}, "atoms_about_M_at_the_top_Å": "As(M) 0.00 0.00 0.00; Se -2.03 0.54 -1.04; Se -0.18 0.77 2.24; H 1.67 1.27 -1.24; Se -0.17 -2.70 0.61; H 2.38 -0.09 -1.94; N(Y) 2.24 0.93 -2.03; As(X) 0.98 3.50 -0.64; Se -1.01 3.66 0.61; H(H) 3.14 1.42 -1.98; Se 0.27 3.38 -2.94; As 1.44 1.58 -4.03; As 5.16 -0.13 -2.33; Se 5.50 2.21 -1.77", "rates": {"25 °C": {"log10_prefactor_per_s": 12.6, "log10_rate_once_there_per_s": -1.2, "log10_rate_at_1_bar_per_s": -15.9, "its_range_over_the_methods": [-20.6, -12.0], "free_energy_of_reaction_eV": 0.92}, "400 °C": {"log10_prefactor_per_s": 12.6, "log10_rate_once_there_per_s": 6.4, "log10_rate_at_1_bar_per_s": -4.5, "its_range_over_the_methods": [-6.6, -2.8], "free_energy_of_reaction_eV": 1.52}, "900 °C": {"log10_prefactor_per_s": 12.5, "log10_rate_once_there_per_s": 9.0, "log10_rate_at_1_bar_per_s": -0.5, "its_range_over_the_methods": [-1.6, 0.5], "free_energy_of_reaction_eV": 2.25}}}, "doubts": ["Some of these results are doubtful; see the notes after them."], "notes_on_the_results": {"doubts": ["The path's stretches weren't all joined by saddles' own descents, so it may have a further hump."]}}, {"cell": 5, "atoms_M_and_X": [15, 8], "chosen_for": "being typical", "no_result": "r²SCAN+rVV10 gave no result here. The search hadn't ended after 103 DFT calculations."}], "run_times": ["r²SCAN+rVV10 relaxation of the film alone, in VASP, 5 runs (105 atoms): 511 to 1,523 s each on 16 vCPUs (AMD EPYC, Intel Xeon).", "a search for the reaction's paths with the learned potential PET-MAD and D3(BJ), 5 runs (109 atoms): 1,803 to 3,623 s each on 8 vCPUs (Intel Xeon).", "r²SCAN+rVV10 search for the saddle and its two sides, in VASP, with the learned potential PET-MAD choosing the steps, 8 runs (109 atoms): 2,960 to 29,138 s each on 16 vCPUs (AMD EPYC, Intel Xeon).", "r²SCAN+rVV10 relaxation of the products, in VASP, with the learned potential PET-MAD choosing the steps, 7 runs (109 atoms): 646 to 1,371 s each on 16 vCPUs (AMD EPYC, Intel Xeon).", "r²SCAN+rVV10 relaxation of the film once the gas is taken out, in VASP, with the learned potential PET-MAD choosing the steps, 7 runs (105 atoms): 753 to 2,291 s each on 16 vCPUs (AMD EPYC, Intel Xeon).", "single points in r²SCAN+rVV10, then rev-vdW-DF2, then r²SCAN, then PBE0-D3(BJ), in VASP, 23 runs (4 to 109 atoms): 165 to 9,504 s each on 16 vCPUs (AMD EPYC, Intel Xeon).", "r²SCAN+rVV10 vibrations of the reacting atoms, by finite differences, in VASP, 24 runs (105 to 109 atoms): 1,096 to 7,076 s each on 16 vCPUs (AMD EPYC, Intel Xeon).", "r²SCAN+rVV10 single points with no spin, opposed spins and as a triplet, in VASP, 12 runs (109 atoms): 830 to 1,586 s each on 16 vCPUs (AMD EPYC, Intel Xeon).", "r²SCAN+rVV10 relaxation and vibrations of the free gas, in VASP (4 atoms): 650 s on 16 vCPUs (Intel Xeon)."]}